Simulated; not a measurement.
{"formula": "La3Ag2In2", "space_group": "C2/m", "property": "orbital make-up of the electronic states", "method": {"name": "r²SCAN, with Löwdin's projections of the states", "program": "our DFT code", "known_error": "In our tests on 61 crystals, our DFT code and VASP agreed within 0.05 eV on a centre and 1 point on a share nine times in ten, but another choice of orbitals often changes a share by 10 to 60% of itself, and typically moves a centre by 0.1 eV, or by 0.3 for an early metal's d and 0.7 for a metal's p."}, "notes": ["Our DFT code projects the states on free atoms' orbitals, made orthogonal by Löwdin's method, and our own script averages over energy, so counts and shares are approximate.", "A shell's centre is the mean energy of the middle 80% of its filled states, over all its element's atoms, and its marks are the means around their 10% and 90% points. Its count includes its share of the bonds, so a formally empty shell has one too.", "Energies are from the Fermi level, and states are counted down to −12 eV, or −17 for La 5d, In 5s and In 5p. A shell may have gaps between its marks, so its centre is a mean and needn't be a level. Weight in a distant band can pull a mark far out, and the centre too.", "Densities of states are of both spins, and are converged to about 5%, except beside narrow peaks and in dips. Those at the Fermi level are averaged over about 0.1 eV, so beside a steep edge they take in its tail.", "The rest of the states lies in shells that aren't named, such as most elements' outer s, or in no orbital, as between the atoms. Most metals' empty p shells aren't projected on, so their neighbours' counts and shares take in part of that weight.", "The d shell of La is wide enough to take in part of the neighbours' states, so its weight in the filled states and at the Fermi level can be too high.", "The f shell of La is empty in the free atom, so its count is mixed in from other states, and its weight in the filled states and at the Fermi level depends much on the projection.", "These states are calculated without spin–orbit coupling, which would split In 5p."], "structure": {"cell": {"a": 11.739, "b": 4.778, "c": 7.759, "beta": 107.51}, "sites": [["La", "2a", 0, 0, 0], ["La", "4i", 0.1696, 0, 0.6438], ["Ag", "4i", 0.313, 0, 0.064], ["In", "4i", 0.4577, 0, 0.6648]], "relaxed_in": "r²SCAN", "starting_structure": "a calculated one from the Alexandria database"}, "values": {"filled_shells": {"La 5d": {"electrons_per_atom": 2.0, "centre_eV": -1.65, "lower_mark_eV": -5.2, "upper_mark_eV": -0.3}, "La 4f": {"electrons_per_atom": 0.1, "centre_eV": -1.14, "lower_mark_eV": -4.7, "upper_mark_eV": -0.2}, "Ag 4d": {"electrons_per_atom": 9.7, "centre_eV": -5.07, "lower_mark_eV": -5.7, "upper_mark_eV": -4.4}, "In 5s": {"electrons_per_atom": 1.2, "centre_eV": -5.32, "lower_mark_eV": -6.6, "upper_mark_eV": -2.9}, "In 5p": {"electrons_per_atom": 2.3, "centre_eV": -1.31, "lower_mark_eV": -4.0, "upper_mark_eV": -0.3}}, "states_at_the_fermi_level_per_eV_per_atom": 0.62, "mean_states_per_eV_per_atom_in_ranges_from_the_fermi_level": {"−1.5 to 0 eV": 0.76, "−0.3 to 0 eV": 0.7, "0 to 0.3 eV": 0.85, "0 to 1.5 eV": 0.9}, "shares_at_the_fermi_level_percent": {"La 5d": 54, "In 5p": 25, "La 4f": 6, "Ag 4d": 2, "In 5s": 1, "the rest": 13}, "states_at_the_fermi_level_per_eV_per_atom_of_its_element": {"La 5d": 0.78, "La 4f": 0.083, "Ag 4d": 0.033, "In 5s": 0.019, "In 5p": 0.53}}, "ground_state": {"method": "r²SCAN", "program": "our DFT code", "energy_above_hull_meV_per_atom": 40, "magnetic_order": "none"}, "notes_on_the_results": {"notes": ["Within 1.5 eV of the Fermi level the density of states, per eV and atom and averaged over about 0.1 eV, is highest (1.60) at the upper end of that range. Within 1.5 eV of the Fermi level it is lowest (0.49) at −1.20 eV."]}, "run_times": {"this_property": ["Our DFT code, r²SCAN single point with density of states (7 atoms, 320 k-points, 2,025-point k-mesh for the density of states): 47 s on 16 vCPUs (AMD EPYC)."]}}